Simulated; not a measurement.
{"formula": "CsBa2(N3)5", "space_group": "Pnma", "property": "electric field gradients and quadrupole couplings", "method": {"name": "r²SCAN", "program": "dft", "known_error": "In our tests on 74 crystals, 83 quadrupole couplings of various elements lay typically 10% from the measured ones, and within 25% four times in five, though small ones can be far off."}, "notes": ["The gradients are for atoms at rest. Vzz is the tensor's principal value of largest size. A coupling is the size of eQVzz/h, for the isotope's tabulated quadrupole moment Q (Stone, IAEA, INDC(NDS)-0833, 2021). A site's number counts its element's sites in the structure's order.", "The remaining notes are on the crystal's structure and ground state.", "r²SCAN makes azides too stable beside N₂. So an azide can seem stable though the real one would release energy by giving off N₂.", "The gap in r²SCAN is typically 20 to 30% too narrow, by our tests."], "structure": {"cell": {"a": 12.886, "b": 10.988, "c": 8.915}, "sites": [["Cs", "4c", 0.0163, 0.25, 0.1105], ["Ba", "8d", 0.1779, 0.0109, 0.5536], ["N", "4c", 0.0838, 0.25, 0.5306], ["N", "4c", 0.2097, 0.25, 0.8406], ["N", "4c", 0.2489, 0.25, 0.2876], ["N", "4c", 0.4083, 0.25, 0.0404], ["N", "4c", 0.4958, 0.25, 0.0039], ["N", "8d", 0.0233, 0.5042, 0.3182], ["N", "8d", 0.0641, 0.5375, 0.2072], ["N", "8d", 0.1055, 0.5672, 0.0965], ["N", "8d", 0.2088, 0.1431, 0.8413], ["N", "8d", 0.2517, 0.6433, 0.7876]], "relaxed_in": "r²SCAN", "starting_structure": "a measured one from the Crystallography Open Database"}, "values": {"sites": {"Cs": {"Vzz_1e21_V_per_m2": 5.67, "asymmetry": 0.17, "isotope": "133Cs", "quadrupole_coupling_size_MHz": 0.47, "highest_NQR_line_MHz": 0.1}, "Ba": {"Vzz_1e21_V_per_m2": 4.59, "asymmetry": 0.61, "isotope": "137Ba", "quadrupole_coupling_size_MHz": 26.2, "highest_NQR_line_MHz": 13.9}, "N1": {"Vzz_1e21_V_per_m2": 4.33, "asymmetry": 0.13, "Vzz_axis": "towards a neighbouring N", "isotope": "14N", "quadrupole_coupling_size_MHz": 2.14, "highest_NQR_line_MHz": 1.68}, "N2": {"Vzz_1e21_V_per_m2": -1.37, "asymmetry": 0.49, "Vzz_axis": "along b (towards a neighbouring N)", "isotope": "14N", "quadrupole_coupling_size_MHz": 0.677, "highest_NQR_line_MHz": 0.59}, "N3": {"Vzz_1e21_V_per_m2": -1.36, "asymmetry": 0.38, "Vzz_axis": "along b (towards a neighbouring N)", "isotope": "14N", "quadrupole_coupling_size_MHz": 0.671, "highest_NQR_line_MHz": 0.567}, "N4": {"Vzz_1e21_V_per_m2": 3.92, "asymmetry": 0.25, "Vzz_axis": "towards a neighbouring N", "isotope": "14N", "quadrupole_coupling_size_MHz": 1.94, "highest_NQR_line_MHz": 1.57}, "N5": {"Vzz_1e21_V_per_m2": -1.36, "asymmetry": 0.45, "Vzz_axis": "towards a neighbouring N", "isotope": "14N", "quadrupole_coupling_size_MHz": 0.675, "highest_NQR_line_MHz": 0.582}, "N6": {"Vzz_1e21_V_per_m2": 4.78, "asymmetry": 0.05, "Vzz_axis": "towards a neighbouring N", "isotope": "14N", "quadrupole_coupling_size_MHz": 2.36, "highest_NQR_line_MHz": 1.8}, "N7": {"Vzz_1e21_V_per_m2": -1.32, "asymmetry": 0.27, "Vzz_axis": "towards a neighbouring N", "isotope": "14N", "quadrupole_coupling_size_MHz": 0.654, "highest_NQR_line_MHz": 0.535}, "N8": {"Vzz_1e21_V_per_m2": 3.48, "asymmetry": 0.08, "Vzz_axis": "towards a neighbouring N", "isotope": "14N", "quadrupole_coupling_size_MHz": 1.72, "highest_NQR_line_MHz": 1.32}, "N9": {"Vzz_1e21_V_per_m2": 4.13, "asymmetry": 0.16, "Vzz_axis": "along b (towards a neighbouring N)", "isotope": "14N", "quadrupole_coupling_size_MHz": 2.04, "highest_NQR_line_MHz": 1.61}, "N10": {"Vzz_1e21_V_per_m2": 4.06, "asymmetry": 0.05, "Vzz_axis": "along b (towards a neighbouring N)", "isotope": "14N", "quadrupole_coupling_size_MHz": 2.01, "highest_NQR_line_MHz": 1.53}}}, "ground_state": {"method": "r²SCAN", "program": "dft", "energy_above_hull_meV_per_atom": 43, "magnetic_order": "none"}, "notes_on_the_results": {"notes": ["By Löwdin's projections, N1's p orbital along the axis of Vzz holds 1.18 electrons, and the two across it 1.34 each on average; N6's p orbital along the axis of Vzz holds 1.17 electrons, and the two across it 1.35 each on average; N9's p orbital along the axis of Vzz holds 1.17 electrons, and the two across it 1.33 each on average. These counts move charge from anions to cations, so they compare only between sites with like neighbours, and to about 0.03 electron. In our tests an imbalance of under 0.2 electron followed the gradient poorly."]}, "run_times": {"this_property": ["r²SCAN single point with electric field gradients (72 atoms, 36 k-points): 52 s on 16 vCPUs (Intel Xeon).", "r²SCAN single point (72 atoms, 36 k-points): 83 s on 16 vCPUs (Intel Xeon).", "Together these used 36 vCPU-minutes."]}}